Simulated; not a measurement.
{"formula": "CH6BeCl3P", "space_group": "Pc", "property": "electric field gradients and quadrupole couplings", "method": {"name": "r²SCAN+rVV10", "program": "dft", "known_error": "In our tests on 74 crystals, 83 quadrupole couplings of various elements lay typically 10% from the measured ones, and within 25% four times in five, though small ones can be far off."}, "notes": ["The gradients are for atoms at rest. Vzz is the tensor's principal value of largest size. A coupling is the size of eQVzz/h, for the isotope's tabulated quadrupole moment Q (Stone, IAEA, INDC(NDS)-0833, 2021). A site's number counts its element's sites in the structure's order.", "Our tests had no ²H. Where water or a CH₃, NH₃ or NH₄ group turns, a measured coupling is an average, and can be far smaller.", "The remaining notes are on the crystal's structure and ground state.", "The gap in r²SCAN+rVV10 is typically 20 to 30% too narrow, by our tests."], "structure": {"cell": {"a": 7.474, "b": 5.645, "c": 16.651, "beta": 110.14}, "sites": [["Be", "2a", 0, 0.1747, 0], ["Be", "2a", 0.2564, 0.3239, 0.6281], ["C", "2a", 0.4789, 0.0546, 0.338], ["C", "2a", 0.784, 0.3142, 0.2011], ["P", "2a", 0.4892, 0.1049, 0.4452], ["P", "2a", 0.8608, 0.4424, 0.7725], ["H", "2a", 0.0203, 0.4976, 0.3428], ["H", "2a", 0.3315, 0.0266, 0.2971], ["H", "2a", 0.3788, 0.3027, 0.4479], ["H", "2a", 0.4181, 0.0877, 0.977], ["H", "2a", 0.534, 0.2098, 0.3156], ["H", "2a", 0.5632, 0.1013, 0.8372], ["H", "2a", 0.6577, 0.3658, 0.1478], ["H", "2a", 0.6752, 0.1522, 0.4989], ["H", "2a", 0.7182, 0.3823, 0.8052], ["H", "2a", 0.7497, 0.167, 0.2355], ["H", "2a", 0.898, 0.2639, 0.1778], ["H", "2a", 0.9037, 0.2447, 0.7327], ["Cl", "2a", 0.0053, 0.0017, 0.3965], ["Cl", "2a", 0.0324, 0.076, 0.5965], ["Cl", "2a", 0.2243, 0.4147, 0.033], ["Cl", "2a", 0.2577, 0.4725, 0.7353], ["Cl", "2a", 0.4964, 0.1615, 0.6358], ["Cl", "2a", 0.7618, 0.3563, 0.9826]], "relaxed_in": "r²SCAN+rVV10", "starting_structure": "a calculated one from the Alexandria database"}, "values": {"sites": {"Be1": {"Vzz_1e21_V_per_m2": -0.24, "asymmetry": 0.57, "isotope": "9Be", "quadrupole_coupling_size_MHz": 0.303, "highest_NQR_line_MHz": 0.159}, "Be2": {"Vzz_1e21_V_per_m2": -0.32, "asymmetry": 0.51, "isotope": "9Be", "quadrupole_coupling_size_MHz": 0.409, "highest_NQR_line_MHz": 0.213}, "C1": {"Vzz_1e21_V_per_m2": 1.61, "asymmetry": 0.18}, "C2": {"Vzz_1e21_V_per_m2": 1.74, "asymmetry": 0.13}, "P1": {"Vzz_1e21_V_per_m2": 0.73, "asymmetry": 0.26}, "P2": {"Vzz_1e21_V_per_m2": -0.87, "asymmetry": 0.73}, "H1": {"Vzz_1e21_V_per_m2": 1.75, "asymmetry": 0.01, "isotope": "2H", "quadrupole_coupling_size_MHz": 0.121, "highest_NQR_line_MHz": 0.091}, "H2": {"Vzz_1e21_V_per_m2": 2.8, "asymmetry": 0.03, "isotope": "2H", "quadrupole_coupling_size_MHz": 0.193, "highest_NQR_line_MHz": 0.146}, "H3": {"Vzz_1e21_V_per_m2": 1.7, "asymmetry": 0.01, "isotope": "2H", "quadrupole_coupling_size_MHz": 0.117, "highest_NQR_line_MHz": 0.088}, "H4": {"Vzz_1e21_V_per_m2": 1.74, "asymmetry": 0.01, "isotope": "2H", "quadrupole_coupling_size_MHz": 0.12, "highest_NQR_line_MHz": 0.09}, "H5": {"Vzz_1e21_V_per_m2": 2.86, "asymmetry": 0.03, "isotope": "2H", "quadrupole_coupling_size_MHz": 0.198, "highest_NQR_line_MHz": 0.15}, "H6": {"Vzz_1e21_V_per_m2": 2.89, "asymmetry": 0.02, "isotope": "2H", "quadrupole_coupling_size_MHz": 0.199, "highest_NQR_line_MHz": 0.15}, "H7": {"Vzz_1e21_V_per_m2": 2.77, "asymmetry": 0.02, "isotope": "2H", "quadrupole_coupling_size_MHz": 0.192, "highest_NQR_line_MHz": 0.145}, "H8": {"Vzz_1e21_V_per_m2": 1.68, "asymmetry": 0.02, "isotope": "2H", "quadrupole_coupling_size_MHz": 0.116, "highest_NQR_line_MHz": 0.088}, "H9": {"Vzz_1e21_V_per_m2": 1.75, "asymmetry": 0.05, "isotope": "2H", "quadrupole_coupling_size_MHz": 0.121, "highest_NQR_line_MHz": 0.092}, "H10": {"Vzz_1e21_V_per_m2": 2.81, "asymmetry": 0.03, "isotope": "2H", "quadrupole_coupling_size_MHz": 0.194, "highest_NQR_line_MHz": 0.147}, "H11": {"Vzz_1e21_V_per_m2": 2.76, "asymmetry": 0.02, "isotope": "2H", "quadrupole_coupling_size_MHz": 0.191, "highest_NQR_line_MHz": 0.144}, "H12": {"Vzz_1e21_V_per_m2": 1.78, "asymmetry": 0.01, "isotope": "2H", "quadrupole_coupling_size_MHz": 0.123, "highest_NQR_line_MHz": 0.092}, "Cl1": {"Vzz_1e21_V_per_m2": 8.77, "asymmetry": 0.06, "Vzz_axis": "towards a neighbouring Be", "isotope": "35Cl", "quadrupole_coupling_size_MHz": 17.3, "highest_NQR_line_MHz": 8.67}, "Cl2": {"Vzz_1e21_V_per_m2": 10.2, "asymmetry": 0.73, "Vzz_axis": "at 30° to its shortest bond (to Be)", "isotope": "35Cl", "quadrupole_coupling_size_MHz": 20.2, "highest_NQR_line_MHz": 11.0}, "Cl3": {"Vzz_1e21_V_per_m2": 10.0, "asymmetry": 0.78, "Vzz_axis": "at 31° to its shortest bond (to Be)", "isotope": "35Cl", "quadrupole_coupling_size_MHz": 19.9, "highest_NQR_line_MHz": 10.9}, "Cl4": {"Vzz_1e21_V_per_m2": 9.42, "asymmetry": 0.29, "Vzz_axis": "towards a neighbouring Be", "isotope": "35Cl", "quadrupole_coupling_size_MHz": 18.6, "highest_NQR_line_MHz": 9.43}, "Cl5": {"Vzz_1e21_V_per_m2": 8.72, "asymmetry": 0.29, "Vzz_axis": "towards a neighbouring Be", "isotope": "35Cl", "quadrupole_coupling_size_MHz": 17.2, "highest_NQR_line_MHz": 8.73}, "Cl6": {"Vzz_1e21_V_per_m2": 9.47, "asymmetry": 0.07, "Vzz_axis": "towards a neighbouring Be", "isotope": "35Cl", "quadrupole_coupling_size_MHz": 18.7, "highest_NQR_line_MHz": 9.36}}}, "ground_state": {"method": "r²SCAN+rVV10", "program": "dft", "energy_above_hull_meV_per_atom": 0, "magnetic_order": "none"}, "notes_on_the_results": {"notes": ["By Löwdin's projections, Cl2's p orbital along the axis of Vzz holds 1.62 electrons, and the two across it 1.87 each on average; Cl3's p orbital along the axis of Vzz holds 1.63 electrons, and the two across it 1.86 each on average; Cl6's p orbital along the axis of Vzz holds 1.73 electrons, and the two across it 1.90 each on average. These counts move charge from anions to cations, so they compare only between sites with like neighbours, and to about 0.03 electron. In our tests such counts followed large changes of a gradient, but not always those of about 10%.", "The remaining notes are on the crystal's structure and ground state.", "The crystal's relaxation began in space group P1 with 48 atoms in the primitive cell, and ended within 0.03 Å of the higher symmetry of space group Pc."]}, "run_times": {"this_property": ["r²SCAN+rVV10 single point with electric field gradients (48 atoms, 60 k-points): 43 s on 16 vCPUs (Intel Xeon).", "r²SCAN+rVV10 single point (48 atoms, 60 k-points): 55 s on 16 vCPUs (Intel Xeon).", "Together these used 26 vCPU-minutes."]}}